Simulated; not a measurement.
{"formula": "W2MoTe2Se2S2", "space_group": "P3m1", "property": "band gap", "method": {"name": "HSE06, without phonons or spin–orbit coupling, but for the values that name the coupling", "program": "dft", "known_error": "In our tests on 27 semiconductors to which it gave under 1 eV, HSE06 missed the measured gap by 0.2 eV on average."}, "notes": ["The change that spin–orbit coupling makes to the gap is from HSE06 made self-consistent with it.", "In our tests on 16 gaps under 4 eV, HSE06 with the coupling was 0.2 eV narrower than measured on average, and it can be 1 eV narrower in an ionic crystal."], "caution": "Some of these results are doubtful; see the notes after them.", "structure": {"cell": {"a": 3.325, "c": 20.579}, "sites": [["W", "1a", 0, 0, 0], ["W", "1a", 0, 0, 0.3564], ["Mo", "1b", "1/3", "2/3", 0.664], ["Te", "1b", "1/3", "2/3", 0.0917], ["Te", "1b", "1/3", "2/3", 0.9082], ["Se", "1a", 0, 0, 0.5838], ["Se", "1a", 0, 0, 0.7443], ["S", "1b", "1/3", "2/3", 0.2829], ["S", "1b", "1/3", "2/3", 0.43]], "relaxed_in": "r²SCAN+rVV10", "starting_structure": "a calculated one from the Alexandria database"}, "values": {"band_gap_eV": 0.17, "gap_type": "indirect", "valence_top_at": "L", "conduction_bottom_at": "K", "least_direct_gap_eV": 0.27, "least_direct_gap_at": "H", "band_gap_with_spin_orbit_eV": 0.0}, "ground_state": {"method": "r²SCAN+rVV10", "program": "dft", "energy_above_hull_meV_per_atom": 97, "band_gap_eV": 0.06, "band_gap_with_spin_orbit_eV": 0.0, "magnetic_order": "none"}, "notes_on_the_results": {"notes": ["With the coupling, any gap is under 0.05 eV.", "The remaining notes are on the crystal's structure and ground state.", "Another structure of this formula, one from the Materials Project in space group P3m1 too but with its atoms arranged differently, lies 10 meV per atom below the crystal.", "Spin–orbit coupling takes the ground state's density of states at the Fermi level from 0.00 to 0.04 per eV per atom."]}, "run_times": {"this_property": ["HSE06 single point with band energies, 2 runs (9 atoms, 144 k-points, bands at 3 k-points): 76 to 85 s each on 16 vCPUs (AMD EPYC).", "HSE06 single point (9 atoms, 144 k-points): 30 s on 16 vCPUs (AMD EPYC).", "HSE06+SOC single point with band energies (9 atoms, 144 k-points, bands at 2 k-points): 5.7 min on 32 vCPUs (AMD EPYC).", "Together these used 3.9 vCPU-hours."]}}